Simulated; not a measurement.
{"formula": "BaSnF6", "space_group": "Fm-3m", "property": "dielectric response", "method": {"name": "r²SCAN perturbation theory, at 0 K", "program": "dft", "known_error": "In our tests against measurements, in r²SCAN, electronic permittivities of main-group and closed-shell compounds were typically 4% too high (65 crystals), and static ones under 20 were 4% off (85, mostly measured at room temperature)."}, "notes": ["The indices and the reflectance, at normal incidence, hold well below the gap and above the vibrations, and the polarisability is by Clausius and Mossotti's relation.", "Tensors have x along a and y in the plane of a and b, and a Born tensor is that of the atom at its site's listed position, with a row for each direction of the field.", "The listed frequencies are harmonic, at Γ and transverse, with each degenerate set given once, and a negative one is imaginary. Stability away from Γ wasn't calculated.", "The values leave out spin–orbit coupling.", "The remaining notes are on the crystal's structure and ground state.", "The gap of a halide in r²SCAN is typically 25 to 35% too narrow, by our tests."], "caution": "Some of these results are doubtful; see the notes after them.", "values": {"static_permittivity": 4.51, "electronic_permittivity": 1.79, "ionic_permittivity": 2.72, "refractive_index": 1.34, "principal_refractive_indices": [1.338, 1.338, 1.338], "birefringence": 0.0, "reflectance_below_the_gap": 0.021, "electronic_polarisability_Å3_per_formula_unit": 9.44, "static_permittivity_tensor": [[4.51, 0, 0], [0, 4.51, 0], [0, 0, 4.51]], "electronic_permittivity_tensor": [[1.79, 0, 0], [0, 1.79, 0], [0, 0, 1.79]], "born_charges_e": [{"site": "Ba", "mean": 2.62}, {"site": "Sn", "mean": 3.68}, {"site": "F", "mean": -1.05, "tensor": [[-1.86, 0, 0], [0, -0.65, 0], [0, 0, -0.65]]}], "infrared_active_frequencies_cm-1": [119, 236, 546], "permittivity_that_each_adds": [2.1, 0.23, 0.39], "other_optical_frequencies_cm-1": [-8, 134, 226, 475, 601], "highest_polar_longitudinal_frequency_cm-1": 607}, "structure": {"cell": {"a": 9.119}, "sites": [["Ba", "4a", 0, 0, 0], ["Sn", "4b", 0.5, 0.5, 0.5], ["F", "24e", 0.2837, 0, 0]], "relaxed_in": "r²SCAN", "starting_structure": "a calculated one from the Alexandria database"}, "ground_state": {"method": "r²SCAN", "program": "dft", "energy_above_hull_meV_per_atom": 60, "magnetic_order": "none"}, "notes_on_the_results": {"notes": ["Of the 2.72 that the ions add to the mean permittivity, 2.10 comes from the vibration at 119 cm⁻¹ (kinetic energy 58% Ba and 35% F), 0.39 from that at 546 cm⁻¹ (82% F and 18% Sn) and 0.23 from that at 236 cm⁻¹ (53% F and 42% Sn).", "The lowest optical vibration's kinetic energy is 100% F, and the highest one's 100% F.", "The lowest frequency is too near zero to tell whether the crystal would distort, since for such a vibration a real one under 29 cm⁻¹ can't be told from an imaginary one.", "The structure's symmetry forbids piezoelectricity.", "The remaining notes are on the crystal's structure and ground state.", "The crystal lies 60 meV per atom above another structure of this formula, one from the Materials Project in space group R-3."]}, "run_times": {"this_property": ["r²SCAN DFPT Γ-point phonons, permittivity and Born charges with their ground state (8 atoms, 4×4×4 k-mesh, further k-points of its own for the field's response): 58 s on 4 vCPUs (Intel Xeon)."]}}